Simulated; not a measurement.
{"formula": "La2AuGa3", "space_group": "Pmm2", "property": "optical response and colour of a metal", "method": {"name": "r²SCAN", "program": "dft", "known_error": "In our tests on 21 metals, its reflectance near 633 nm missed the measured one by 4 percentage points in the median, but by 19 to 28 in copper, TiN and AuAl₂, and in an earlier test by 38 in VN."}, "notes": ["The spectrum is that of independent particles, without local fields or spin–orbit coupling. The free electrons' damping isn't calculated, but taken as 0.1 eV. The transitions between bands are smeared by 0.1 eV, and their lifetimes, which would smooth peaks and dips, are left out.", "A reflectance is a flat surface's at normal incidence, and the colour is that of its mirror reflection in daylight. They and ε are means over polarisations. The film is free-standing and has that mean ε, and the sunlight is AM1.5G. The sphere is far smaller than the wavelength, and a value for a range is a mean over photon energy.", "r²SCAN misplaces the f levels of La, so the transitions from or to them are unreliable.", "The lowest plasmon is taken as the first energy at which ε₁ rises through zero with an ε₂ under 2, or under 5 if that zero is sharp. The strongest peak of energy loss can lie far higher. Over 8 eV ε₁ often grazes zero, so the plasmon can be many eV wide, and another zero could have counted. Its energy hasn't been tested against measurement."], "structure": {"cell": {"a": 4.339, "b": 4.344, "c": 7.713}, "sites": [["La", "1a", 0, 0, 0], ["La", "1b", 0, 0.5, 0.5044], ["Au", "1c", 0.5, 0, 0.3381], ["Ga", "1c", 0.5, 0, 0.6737], ["Ga", "1d", 0.5, 0.5, 0.1617], ["Ga", "1d", 0.5, 0.5, 0.8377]], "relaxed_in": "r²SCAN", "starting_structure": "a calculated one from the Alexandria database"}, "values": {"unscreened_plasma_energy_of_free_electrons_eV": 3.07, "least_unscreened_plasma_energy_over_polarisations_eV": 2.84, "polarisation_of_plasmon_and_onset": "along a", "lowest_plasmon_eV": 12.96, "interband_onset_eV": null, "reflectance_percent": {"450 nm": 43, "550 nm": 44, "633 nm": 44, "650 nm": 44}, "permittivity_at_633_nm": {"ε1": 1.6, "ε2": 13}, "interband_ε2": {"0.5 eV": 56, "0.75 eV": 44, "1 eV": 31, "1.25 eV": 26, "1.5 eV": 14, "2 eV": 13, "3 eV": 9.2, "5 eV": 10}, "colour_CIELAB": {"L*": 72, "a*": 0, "b*": 1, "C*": 1}, "sunlight_absorbed_by_an_opaque_piece_percent": 47, "daylight_through_a_10_nm_film_percent": 34, "width_of_hyperbolic_range_eV": 0.0, "absorption_of_a_small_sphere_in_water_um2_per_um3": {"400 to 700 nm": 19, "700 to 1350 nm": 7.9}, "mean_interband_ε2_from_800_to_2500_nm": 34}, "ground_state": {"method": "r²SCAN", "program": "dft", "energy_above_hull_meV_per_atom": 51, "magnetic_order": "none"}, "notes_on_the_results": {"notes": ["The free electrons' plasma energy is 3.07 eV (3.2 along a, 3.1 along b and 2.8 along c). The plasmon is given for light polarised along a, where the crystal conducts best. That polarisation's ε₁ first rises through zero at 1.57 eV, but with an ε₂ of 11 that is too damped to count as a plasmon. The lowest zero that is sharp, or has little loss, is the plasmon at 12.96 eV.", "Up to 8 eV, the mean ε₂ of the transitions between bands has a local peak of 10 at 4.4 eV. For light polarised along a, the ε₂ of the transitions between bands is already over 1 at 0.3 eV, the lowest energy that is looked at, so no onset is given. A clear window, in which it stays under 1 just above the plasmon, is looked for only where the plasmon lies under 5 eV.", "At 633 nm, by axis, ε is 3.3 + 10i along a, −2.4 + 13i along b and 3.9 + 15i along c. Depending on the polarisation, it reflects 37% along a, 51% along b and 45% along c, a contrast of 14 points.", "The absorption of a small sphere of it in water has no strong, clear peak between 0.5 and 5 eV, but rises to 48 μm² per μm³ by 5 eV. The sphere's plasmon needs ε₁ near −3.5 and a small ε₂.", "From 1.58 eV to 2.49 eV, ε₁ is negative for one polarisation and positive for another, and that is the widest of several such stretches. But to count as hyperbolic it has to be larger in size than ε₂ in both, and no such range is 0.05 eV wide. Within that stretch it comes nearest at 1.84 eV, where ε is 2.4 + 9.6i along a, −3.4 + 14i along b and 3.2 + 13i along c."]}, "run_times": {"this_property": ["r²SCAN single point with independent-particle optics (6 atoms, 392 k-points, 196-point k-mesh for the optics, 106 bands, k·p interpolation between the k-points): 81 s on 4 vCPUs (AMD EPYC)."]}}